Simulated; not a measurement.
{"material": "amorphous Hf₆₇Y₃₃ oxynitride with 22% N", "nominal_atomic_percent": {"Hf": 25.25, "N": 13.71, "O": 48.6, "Y": 12.44}, "how_its_cells_were_made": "The learned potential PET-MAD-S 1.6 cooled 6 melts of about 100 atoms (starting temperature 4300 to 4500 K) at 96 to 290 K/ps, with its pressure corrected to DFT's, to 45% of their starting temperature, and then to 300 K in a few ps. VASP, in r²SCAN+rVV10 without spin, then relaxed each glass's atoms and volume at 0 K. Springs kept the hot anions from pairing. So fast a quench leaves more disorder than a real glass has, and the composition may really crystallise or unmix.", "cell": "Number 1 of 6. One cell's values scatter about the glass's.", "atoms_in_the_cell": {"Hf": 26, "N": 14, "O": 49, "Y": 12}, "structure": {"method": "A learned potential's quench, last relaxed in r²SCAN+rVV10 by our DFT code.", "cubic_cell_side_angstrom": 11.192, "positions_angstrom": {"Hf": [[4.33, 8.89, 9.57], [4.53, 10.74, 3.79], [3.34, 5.06, 8.92], [6.26, 7.52, 3.87], [6.59, 9.76, 6.93], [9.06, 6.77, 10.73], [0.6, 3.9, 3.44], [7.86, 4.38, 5.1], [5.76, 4.37, 2.63], [8.67, 7.41, 6.41], [9.01, 9.35, 8.94], [3.85, 4.91, 5.08], [1.58, 1.85, 9.73], [0.78, 6.17, 6.32], [6.78, 3.6, 10.28], [9.59, 6.96, 3.23], [9.21, 4.18, 1.42], [10.34, 1.14, 1.19], [4.0, 7.78, 6.35], [1.64, 0.44, 3.99], [3.36, 2.63, 1.55], [4.98, 0.87, 10.44], [9.81, 2.01, 4.75], [10.57, 10.73, 6.74], [9.84, 9.98, 3.06], [1.24, 8.13, 9.18]], "N": [[5.83, 4.22, 4.74], [5.43, 3.07, 0.93], [0.43, 11.12, 2.23], [8.75, 11.13, 1.7], [3.03, 1.33, 11.03], [7.44, 5.56, 10.24], [10.14, 2.66, 2.49], [8.73, 9.48, 6.72], [0.77, 2.16, 4.56], [1.68, 5.06, 4.88], [9.02, 7.2, 8.46], [8.34, 8.57, 3.04], [4.29, 6.95, 4.47], [3.25, 0.91, 2.6]], "O": [[7.9, 5.35, 6.89], [8.0, 6.3, 4.36], [5.92, 1.01, 3.73], [9.88, 4.08, 4.67], [2.91, 8.79, 7.97], [3.8, 4.07, 3.07], [6.23, 1.82, 9.35], [3.49, 0.7, 5.22], [10.36, 6.98, 5.4], [8.57, 8.71, 10.85], [11.11, 8.32, 3.08], [4.37, 10.84, 9.0], [8.25, 2.76, 0.38], [5.51, 8.31, 7.98], [1.58, 0.97, 7.99], [2.43, 6.95, 1.58], [7.93, 2.41, 5.63], [7.2, 10.21, 8.82], [11.18, 4.52, 7.17], [10.18, 4.87, 10.82], [7.69, 3.82, 2.84], [10.91, 5.45, 2.39], [0.02, 7.32, 10.57], [1.55, 3.57, 1.66], [5.89, 6.29, 2.19], [11.09, 1.66, 10.62], [1.16, 10.57, 5.72], [5.97, 0.09, 0.74], [3.55, 3.28, 6.29], [4.22, 6.83, 9.61], [4.68, 9.67, 5.75], [8.24, 3.21, 8.84], [10.3, 1.59, 6.67], [2.04, 7.71, 5.83], [5.22, 4.33, 9.06], [4.22, 5.87, 7.03], [11.18, 9.21, 8.15], [2.44, 9.12, 10.52], [3.0, 4.99, 10.9], [6.69, 7.88, 5.86], [6.31, 0.51, 6.73], [2.79, 9.67, 3.23], [1.66, 6.35, 8.29], [9.72, 0.01, 8.62], [8.75, 6.26, 1.49], [5.21, 8.62, 0.15], [1.97, 3.54, 8.83], [5.69, 9.25, 3.03], [9.83, 11.1, 4.71]], "Y": [[2.99, 10.8, 7.06], [2.33, 10.5, 1.16], [2.08, 7.65, 3.58], [1.37, 2.88, 6.63], [8.03, 1.3, 7.97], [4.31, 6.62, 0.64], [7.13, 1.54, 1.94], [5.39, 2.1, 5.58], [9.54, 4.76, 8.53], [1.04, 5.58, 0.52], [7.12, 9.43, 1.2], [6.3, 6.18, 8.38]]}}, "density": {"method": "The volume that VASP's r²SCAN+rVV10 gave after the learned potential's quench.", "known_error": "It was 4% from the measured density (root mean square) in 45 oxide glasses and dense films.", "g_per_cm3": 7.92}, "thermal_conductivity": {"method": "Calculated by the harmonic theory of Allen and Feldman, in r²SCAN+rVV10 without spin, by our plane-wave PAW DFT code. That relaxed the cell's atoms again at its volume, to 0.003 eV/Å, and found its force constants by perturbation theory, at 500 eV and Γ. They were interpolated to 4×4×4 wavevectors, with the long-ranged forces of the Born charges. A mode's diffusivity sums its couplings to the others by the heat flux, and we gave that sum's delta function a Gaussian's standard deviation of 1 meV, which is four spacings of the lower half of the modes. The modes have Bose–Einstein statistics, and the structure is frozen at every temperature. Anharmonicity, the long free paths of sound waves, any electrons' heat and a film's interfaces are left out.", "known_error": "It usually reads low, and it failed its check on films. For about 55 bulk oxide glasses at room temperature, it gave a median 0.8 of the measured value, and 0.65 to 1.1 for eight in ten. About a quarter of those were measured as diffusivities, which we multiplied by our own heat capacities. For 19 oxide and nitride films the median was 0.8 too, but that range was 0.5 to 1.6, and it predicted the changes between one laboratory's films no better than assuming none. In–Zn and In–Ga–Zn oxides read 0.45 to 0.75, and no oxide of Hf or Zr could be checked. Other temperatures are nearly unchecked, and the cold values can be much lower still, as Si₃N₄'s was at 100 K.", "at_300_k_w_per_m_k": 0.767, "along_x_y_and_z_at_300_k_w_per_m_k": [0.759, 0.792, 0.75], "by_temperature_w_per_m_k": {"100 K": 0.41, "150 K": 0.547, "200 K": 0.646, "250 K": 0.717, "300 K": 0.767, "400 K": 0.829, "500 K": 0.863, "600 K": 0.883}}, "dielectric_response": {"method": "Perturbation theory in r²SCAN+rVV10 by our DFT code, on a shifted 2×2×2 mesh, with the ions' part from the harmonic modes at Γ. One soft mode can dominate that part in a cell.", "known_error": "These weren't themselves checked against measurements. In 356 oxide cells both constants were a median 2% above those of a method in VASP, whose static constant erred by about 25% against measured oxides. That one was 1.6 to 1.8 times too high for five of nine films with much La or Zr, and only 0.4 to 0.6 of the four highest measured constants, those of Nb₂O₅, SrTa₂O₆, LaLuO₃ and a bismuth borate.", "electronic_dielectric_constant": 4.68, "static_dielectric_constant": 18.7, "mean_born_charges_e": {"Hf": 4.67, "N": -3.1, "O": -2.54, "Y": 3.85}}, "notes_on_the_results": {"remarks": ["1 of the 6 melts showed Bragg peaks at first, and ended amorphous only when cooled again, faster."]}, "run_times": ["r²SCAN+rVV10 relaxation, perturbation theory with a field and Allen–Feldman sums in our DFT code (101 atoms): 918 s on 16 vCPUs (AMD EPYC)."]}